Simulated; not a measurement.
{"formula": "Pt2In3", "space_group": "P-3m1", "property": "Raman spectrum", "method": {"name": "harmonic modes at Γ, from force constants by perturbation theory in r²SCAN", "program": "The DFT code, with our own scripts for the modes and their symmetries", "known_error": "In our tests on 8 metals, half of 23 measured Raman lines were met within 2.1%, but three were 13 to 15% off."}, "notes": ["The lines' areas aren't calculated.", "The k-points can move a metal's low modes far: in our tests a denser mesh raised one by half in one metal, and made a large imaginary one real in another.", "The values leave out spin–orbit coupling."], "caution": "Some of these results are doubtful; see the notes after them.", "values": {"lines_allowed_by_symmetry": 4, "strongest_line_cm-1": null, "strongest_line_percent_of_area": null, "strongest_line_efficiency_1e-9_per_cm_per_sr": null, "total_efficiency_1e-9_per_cm_per_sr": null, "lines": [{"frequency_cm-1": 68, "symmetry": "Eg", "kinetic_energy_and_motion": "Pt 78%, In 22%"}, {"frequency_cm-1": 91, "symmetry": "A1g", "kinetic_energy_and_motion": "Pt 81%, In 19%"}, {"frequency_cm-1": 134, "symmetry": "Eg", "kinetic_energy_and_motion": "In 78%, Pt 22%"}, {"frequency_cm-1": 176, "symmetry": "A1g", "kinetic_energy_and_motion": "In 81%, Pt 19%"}], "optical_modes_by_where_symmetry_allows_them": {"Raman": "2A1g + 2Eg", "infrared": "2A2u + 2Eu"}}, "structure": {"cell": {"a": 4.566, "c": 5.569}, "sites": [["Pt", "2d", "1/3", "2/3", 0.1623], ["In", "1a", 0, 0, 0], ["In", "2d", "1/3", "2/3", 0.6504]], "relaxed_in": "r²SCAN", "starting_structure": "a calculated one from the Materials Project"}, "ground_state": {"method": "r²SCAN", "program": "dft", "energy_above_hull_meV_per_atom": 14, "magnetic_order": "none"}, "notes_on_the_results": {"notes": ["In r²SCAN the crystal has no gap, so any laser would be in resonance.", "A separate calculation of its harmonic spectrum, by frozen waves, found no imaginary mode at its own wavevectors."]}, "run_times": {"this_property": ["r²SCAN DFPT Γ-point phonons with their ground state (5 atoms, 972 k-points): 77 s on 16 vCPUs (AMD EPYC)."]}}